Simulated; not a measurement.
{"formula": "Cd2Sb2O7", "space_group": "Fd-3m", "property": "Mössbauer parameters", "of": {"nucleus": "121Sb"}, "method": {"name": "r²SCAN", "program": "dft", "known_error": "In our tests its isomer shifts missed 16 measured ones by 0.5 mm/s on average, and its quadrupole couplings missed 83 measured ones of various elements, three of them Sb's, by 10% in the median."}, "notes": ["The parameters are for atoms at rest. Velocities are for the γ ray of 37.13 keV. The coupling is eQVzz, for the ground level's tabulated quadrupole moment Q of −543 mb (Stone, IAEA, INDC(NDS)-0833, 2021).", "The isomer shift is against InSb, from the density at the nucleus by a straight line that is fitted to the measured shifts of 16 sites. In our tests that line put InSb itself at +0.47 mm/s, and not at zero. How well it ranks similar crystals hasn't been tested.", "Spin–orbit coupling is left out, which can move the gradients at and beside Sb. In our tests it moved some heavy elements' by next to nothing, and Bi's in Bi₂Se₃ by over half.", "The remaining notes are on the crystal's structure and ground state.", "The gap of an oxide of Zn, Cd, In or tetravalent Sn in r²SCAN is often half the real one."], "values": {"sites": {"Sb": {"isomer_shift_mm_per_s": 8.87, "quadrupole_coupling_mm_per_s": 0.54, "Vzz_1e21_V_per_m2": -1.23, "asymmetry": 0, "Vzz_axis": "along ⟨111⟩"}}}, "structure": {"origin_choice": 2, "cell": {"a": 10.299}, "sites": [["Cd", "16c", 0, 0, 0], ["Sb", "16d", 0.5, 0.5, 0.5], ["O", "8a", 0.125, 0.125, 0.125], ["O", "48f", 0.4271, 0.125, 0.125]], "relaxed_in": "r²SCAN", "starting_structure": "a calculated one from the Materials Project"}, "ground_state": {"method": "r²SCAN", "program": "dft", "energy_above_hull_meV_per_atom": 0, "magnetic_order": "none"}, "notes_on_the_results": {"notes": ["By Löwdin's projections, Sb's valence shell holds 0.96 s and 1.78 p electrons, of which the p orbital along the axis of Vzz holds 0.60 electrons, and the two across it 0.59 each on average. These counts move charge from anions to cations, so they compare only between sites with like neighbours, and to about 0.03 electron. In our tests an imbalance of under 0.2 electron followed the gradient poorly. In a few test crystals an s electron was worth about −19 mm/s of shift, and a p electron +1."]}, "run_times": {"this_property": ["r²SCAN single point with electric field gradients (22 atoms, 5×5×5 k-mesh): 10 s on 4 vCPUs (AMD EPYC).", "r²SCAN single point (22 atoms, 5×5×5 k-mesh): 13 s on 4 vCPUs (AMD EPYC).", "Together these used 92 vCPU-seconds."]}}